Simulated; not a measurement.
{"material": "amorphous C₅₁Si₃₁H₁₈ at 2.512 g/cm³", "nominal_atomic_percent": {"C": 51.0, "H": 18.0, "Si": 31.0}, "how_its_cells_were_made": "Learned potentials (NEPs) cooled 6 melts of about 111 atoms (starting temperature 3700 to 4000 K) at 8.4 to 35 K/ps, at the stated density. Of several coolings of each, the amorphous one of lowest energy was annealed by the learned potential PET-MAD. The amorphous ones were 6 from the NEP fitted to PBEsol. VASP, in r²SCAN+rVV10 without spin, then relaxed each glass's atoms at 0 K. Springs hindered gas molecules from forming while it was hot. The density is an input. So fast a quench leaves far more dangling bonds than a real film has, and the composition may really crystallise or unmix.", "cell": "Number 3 of 6. One cell's values scatter about the glass's.", "atoms_in_the_cell": {"C": 56, "H": 20, "Si": 34}, "structure": {"method": "A learned potential's quench, last relaxed in r²SCAN+rVV10 by our DFT code.", "cubic_cell_side_angstrom": 10.289, "positions_angstrom": {"C": [[3.1, 9.58, 0.08], [9.41, 9.12, 7.09], [9.2, 1.72, 4.26], [3.69, 3.84, 2.67], [5.87, 9.64, 8.55], [3.69, 6.49, 1.58], [1.03, 0.25, 3.03], [5.52, 6.24, 4.1], [8.14, 8.25, 0.4], [6.18, 3.88, 9.5], [8.18, 4.09, 4.6], [6.67, 4.67, 2.22], [3.69, 3.85, 9.55], [2.75, 8.8, 7.26], [4.86, 9.71, 5.38], [5.11, 1.48, 0.78], [5.41, 8.96, 2.45], [4.34, 3.59, 5.58], [0.28, 7.41, 5.54], [0.15, 3.89, 6.73], [4.95, 3.66, 8.84], [0.81, 7.51, 2.22], [1.5, 3.75, 4.09], [1.21, 1.57, 6.2], [3.6, 1.38, 8.04], [3.95, 7.05, 9.22], [0.96, 7.23, 9.51], [7.84, 1.27, 9.66], [7.77, 9.79, 5.54], [2.73, 5.82, 6.71], [4.76, 6.68, 8.07], [2.4, 4.43, 3.21], [8.57, 6.78, 4.19], [6.19, 6.7, 8.39], [10.0, 8.79, 5.65], [7.47, 3.44, 1.74], [7.88, 0.09, 2.13], [1.11, 2.47, 9.82], [6.68, 4.93, 6.74], [8.43, 8.06, 7.55], [7.01, 5.75, 7.79], [3.4, 1.23, 4.28], [1.48, 3.04, 6.81], [1.86, 2.13, 0.84], [4.19, 6.08, 6.94], [8.57, 0.05, 6.78], [8.88, 9.18, 4.6], [6.48, 1.89, 6.71], [0.09, 9.9, 0.29], [9.24, 3.04, 7.1], [3.64, 0.26, 5.22], [8.24, 8.06, 3.84], [2.88, 7.68, 4.23], [1.34, 5.77, 9.91], [9.8, 6.43, 4.97], [6.12, 1.74, 3.74]], "H": [[10.22, 9.31, 7.8], [1.06, 5.09, 9.11], [0.02, 7.36, 2.95], [0.45, 1.65, 9.52], [1.33, 2.58, 1.68], [2.15, 5.73, 7.63], [8.45, 3.76, 1.32], [0.22, 4.78, 7.37], [9.94, 2.42, 3.86], [4.66, 7.46, 9.94], [9.2, 2.81, 8.16], [0.53, 9.5, 5.53], [7.98, 5.6, 8.27], [7.06, 3.91, 8.87], [6.18, 4.71, 10.22], [0.77, 5.44, 0.5], [0.5, 3.37, 9.93], [0.38, 7.21, 8.59], [8.89, 7.09, 7.67], [8.74, 1.87, 9.48]], "Si": [[6.68, 2.4, 0.34], [2.6, 4.13, 5.79], [10.04, 4.55, 4.95], [3.21, 5.67, 10.22], [5.99, 0.53, 2.31], [1.57, 0.29, 1.02], [4.98, 5.34, 2.48], [5.24, 5.28, 5.69], [2.52, 8.3, 9.07], [7.73, 2.66, 3.49], [4.46, 0.35, 9.53], [7.09, 8.11, 6.24], [4.85, 8.78, 7.05], [1.95, 8.86, 3.03], [7.15, 8.15, 9.07], [2.59, 0.33, 6.78], [9.61, 1.48, 6.13], [10.23, 8.11, 0.54], [7.32, 8.57, 2.15], [2.3, 6.39, 2.81], [1.63, 1.67, 4.29], [7.29, 5.5, 3.73], [4.51, 2.62, 3.96], [2.15, 7.46, 5.95], [9.39, 0.18, 3.31], [4.86, 2.62, 7.19], [2.38, 2.76, 8.53], [3.78, 8.52, 1.55], [8.62, 10.16, 0.44], [7.62, 3.46, 6.3], [4.79, 8.1, 4.13], [7.2, 0.68, 7.99], [6.31, 0.64, 5.25], [3.65, 2.78, 0.99]]}}, "density": {"method": "It's an input.", "g_per_cm3": 2.51}, "pressure": {"method": "The static pressure at that density, in r²SCAN+rVV10 by our DFT code.", "known_error": "It was within 1.5 GPa of VASP's in 19 films. It depends on the quench, and isn't a prediction of a deposited film's stress.", "gpa": -3.7}, "thermal_conductivity": {"method": "Calculated by the harmonic theory of Allen and Feldman, in r²SCAN+rVV10 without spin, by our plane-wave PAW DFT code. That relaxed the cell's atoms again at its volume, to 0.003 eV/Å, and found its force constants by perturbation theory, at 500 eV and the k-point (¼, ¼, ¼). They were interpolated to 4×4×4 wavevectors, with the long-ranged forces of the Born charges. A mode's diffusivity sums its couplings to the others by the heat flux, and we gave that sum's delta function a Gaussian's standard deviation of 2 meV, which is four spacings of the lower half of the modes. The modes have Bose–Einstein statistics, and the structure is frozen at every temperature. Anharmonicity, the long free paths of sound waves, any electrons' heat and a film's interfaces are left out.", "known_error": "It failed its check, and can read far too low. For 17 films of silicon nitride, silicon and carbon at room temperature, it gave a median 0.7 of the measured value, and 0.4 to 1.0 for eight in ten. It told them apart no better than one constant does. Hydrogenated silicon came out at a third of the measured value, and a bulk diamond-like carbon at under a tenth. Three carbon films read 0.8 to 1.5 at room temperature, and 0.4 to 0.9 at 100 K.", "cautions": ["Some of these results are doubtful; see the notes after them."], "at_300_k_w_per_m_k": 1.07, "along_x_y_and_z_at_300_k_w_per_m_k": [1.09, 1.11, 1.01], "by_temperature_w_per_m_k": {"100 K": 0.443, "150 K": 0.69, "200 K": 0.865, "250 K": 0.987, "300 K": 1.07, "400 K": 1.18, "500 K": 1.24, "600 K": 1.28}, "notes_on_the_results": {"cautions": ["In this cell, halving or doubling the Gaussian changes the value at 300 K by 11%.", "In this cell, halving or doubling the Gaussian changes the value at 100 K by 25%."]}}, "dielectric_response": {"method": "Perturbation theory in r²SCAN+rVV10 by our DFT code, on a shifted 2×2×2 mesh, with the ions' part from the harmonic modes at Γ. One soft mode can dominate that part in a cell.", "known_error": "These weren't checked against measurements, and defect levels in a quenched cell's gap can inflate them. In 16 cells the electronic constant was a median 7% above that of a method in VASP, and the static one 11%.", "electronic_dielectric_constant": 8.16, "static_dielectric_constant": 11.8, "mean_born_charges_e": {"C": -1.58, "H": 0.02, "Si": 2.59}}, "run_times": ["r²SCAN+rVV10 relaxation, perturbation theory with a field and Allen–Feldman sums in our DFT code (110 atoms): 672 s on 16 vCPUs (AMD EPYC)."]}